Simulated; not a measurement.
{"series": "O on the dangling bonds in a stack of SiO₂ on Si(110)", "what_changes": "the site", "about": "These values are gathered from the members' own records, and the series may have further members that aren't given here. A pair of members is compared in the methods that have both. The methods disagree on it if two put it in opposite orders, each by more than any stated margin, and it's otherwise too close to tell if one is within that margin. Signs are counted likewise. A percentage is null where the mean size is within the margin. Agreement between methods doesn't show that they're right.", "quantities": [{"quantity": "the binding energy against the free atoms or radicals, in eV, with the Fermi level at mid-gap in Si", "methods_and_checks": ["Plane-wave PAW DFT, with waves that fade out about a cutoff of 510 eV and end at 561, the one k-point (¼, ¼, ¼) and 0.01 eV of Gaussian smearing. The meta-GGA r²SCAN and the screened hybrid HSE06 each relaxed all the atoms, at a fixed lattice. The learned potential PET-MAD proposed the forms. Each defect is in its lowest held charge, and a group such as OH is whole unless a note says otherwise. A layer's band edges are calculated apart, in the same functional on a k-mesh, and lined up by the potential at its inner atoms. They are the bulk material's, and lack a thin layer's confinement, though a monolayer's are those of the lone sheet. A crystal's have r²SCAN's shift from spin–orbit coupling, which nothing else has, and a glass's lie in the tails of its bands. Against 10 measured activation energies of H₂'s reaction with dangling bonds and of the H's loss, with zero-point terms, HSE06 was 0.35 eV off on average (16% of their size). That missed our marks, but beat predicting no change between like cases. The others' mean misses were: HISS 0.36 eV (17%), r²SCAN 0.39 eV (18%). At the Si and Ge of a channel, its barriers counted from H₂ in the gas were on average 0.33 eV too low (21%), and its energies to free an H atom 0.48 eV too high (18%). Some of the measured barriers count from H₂ dissolved in the oxide, which could move that first error by 0.1 eV (6%) either way. Those are all in Si, SiGe, SiC or SiO₂, and no other material's, passivant's or step's energy was checked. r²SCAN's anharmonic X–H stretches were on average 2.6% from 12 measured ones, some of them on free surfaces. That failed our check, as it did no better between like cases than predicting no change. Against 10 measured levels of dangling bonds at Si and SiC under SiO₂, HSE06 was 0.58 eV off on average (28% of the gap). That failed our check, as it did no better between like cases than predicting no change. On Si its +1/0 levels were on average 0.31 eV too low (28%), and its 0/−1 levels 0.13 eV too high (12%). On SiC those of a C adatom over a second-layer C, which may not be the measured centre, were 2.01 eV too high (62%). Against 46 measured levels of main-group defects in bulk crystals, placed in the middle of such stacks' channels, HSE06 gave a value for 43, and was 0.13 eV off on average (7% of the gap). That missed our marks, but beat predicting no change between like cases. Against 24 measured levels of transition metals placed likewise, HSE06 was 0.18 eV off on average (13% of the gap). That passed our check. Against 9 measured levels in insulators, which are less surely assigned, HSE06 gave a value for 7, and was 0.54 eV off on average (8% of the insulator's calculated gap), mostly too low. That missed our marks, but beat predicting no change between like cases. Against 36 measured valence offsets at insulators, HSE06 was 0.73 eV off on average (36% of their size), mostly too low. That missed our marks, but beat predicting no change between like cases. HSE06's isotropic hyperfine couplings were a median of 22% from 9 measured ones. That missed our marks, but beat predicting no change between like cases. For SiO₂ on Si(110), the HSE06 barrier for holes from Si into amorphous SiO₂, as a mean over its interfaces, is 0.91 eV (20%) under the median of 4 laboratories' measurements. For SiO₂ on Si(110), the HSE06 barrier for electrons from the valence edge of Si into amorphous SiO₂, as a mean over its interfaces, is 0.33 eV (8%) under the median of 2 laboratories' measurements."], "members": [{"member": "a dangling bond on Si, backed by three O, at H127, 4.3 Å into the amorphous SiO₂ from interface 2, Si(110) under SiO₂", "note": "At mid-gap HSE06 has the charge +1 when bare, and −1 with the passivant. The stack was built round an H atom at this site, so a larger passivant may have less room than one that was there as the insulator grew.", "HSE06": 5.24, "HISS": 5.08, "r²SCAN": 5.73}, {"member": "a dangling bond on Si, backed by two O and one Si, at H123, 1.4 Å into the amorphous SiO₂ from interface 1, Si(110) under SiO₂", "note": "At mid-gap HSE06 has the charge +1 when bare, and −1 with the passivant. The stack was built round an H atom at this site, so a larger passivant may have less room than one that was there as the insulator grew. In HSE06 the passivant isn't only a cap, as it also bonds to other atoms: in charge −1, Si130. Such a charge's energies aren't those of one bond.", "HSE06": 7.38, "HISS": 7.45, "r²SCAN": 7.74}], "agreement": {"margin": 0.05, "all methods": {"on_each_member's_sign": {"agree": 2, "disagree": 0}, "on_each_pair's_order": {"agree": 1, "disagree": 0}}, "HISS against HSE06": {"on_each_member's_sign": {"agree": 2, "disagree": 0}, "on_each_pair's_order": {"agree": 1, "disagree": 0}, "mean_difference": -0.045, "mean_absolute_difference_as_percent_of_the_mean_size": 1.8, "mean_absolute_difference_in_changes_between_members_as_percent_of_their_mean_size": 10.7}, "r²SCAN against HSE06": {"on_each_member's_sign": {"agree": 2, "disagree": 0}, "on_each_pair's_order": {"agree": 1, "disagree": 0}, "mean_difference": 0.425, "mean_absolute_difference_as_percent_of_the_mean_size": 6.7, "mean_absolute_difference_in_changes_between_members_as_percent_of_their_mean_size": 6.1}}}, {"quantity": "the energy that passivation takes up, in eV, with atoms exchanged with their elements and the Fermi level at mid-gap in Si", "methods_and_checks": ["Plane-wave PAW DFT, with waves that fade out about a cutoff of 510 eV and end at 561, the one k-point (¼, ¼, ¼) and 0.01 eV of Gaussian smearing. The meta-GGA r²SCAN and the screened hybrid HSE06 each relaxed all the atoms, at a fixed lattice. The learned potential PET-MAD proposed the forms. Each defect is in its lowest held charge, and a group such as OH is whole unless a note says otherwise. A layer's band edges are calculated apart, in the same functional on a k-mesh, and lined up by the potential at its inner atoms. They are the bulk material's, and lack a thin layer's confinement, though a monolayer's are those of the lone sheet. A crystal's have r²SCAN's shift from spin–orbit coupling, which nothing else has, and a glass's lie in the tails of its bands. Against 10 measured activation energies of H₂'s reaction with dangling bonds and of the H's loss, with zero-point terms, HSE06 was 0.35 eV off on average (16% of their size). That missed our marks, but beat predicting no change between like cases. The others' mean misses were: HISS 0.36 eV (17%), r²SCAN 0.39 eV (18%). At the Si and Ge of a channel, its barriers counted from H₂ in the gas were on average 0.33 eV too low (21%), and its energies to free an H atom 0.48 eV too high (18%). Some of the measured barriers count from H₂ dissolved in the oxide, which could move that first error by 0.1 eV (6%) either way. Those are all in Si, SiGe, SiC or SiO₂, and no other material's, passivant's or step's energy was checked. r²SCAN's anharmonic X–H stretches were on average 2.6% from 12 measured ones, some of them on free surfaces. That failed our check, as it did no better between like cases than predicting no change. Against 10 measured levels of dangling bonds at Si and SiC under SiO₂, HSE06 was 0.58 eV off on average (28% of the gap). That failed our check, as it did no better between like cases than predicting no change. On Si its +1/0 levels were on average 0.31 eV too low (28%), and its 0/−1 levels 0.13 eV too high (12%). On SiC those of a C adatom over a second-layer C, which may not be the measured centre, were 2.01 eV too high (62%). Against 46 measured levels of main-group defects in bulk crystals, placed in the middle of such stacks' channels, HSE06 gave a value for 43, and was 0.13 eV off on average (7% of the gap). That missed our marks, but beat predicting no change between like cases. Against 24 measured levels of transition metals placed likewise, HSE06 was 0.18 eV off on average (13% of the gap). That passed our check. Against 9 measured levels in insulators, which are less surely assigned, HSE06 gave a value for 7, and was 0.54 eV off on average (8% of the insulator's calculated gap), mostly too low. That missed our marks, but beat predicting no change between like cases. Against 36 measured valence offsets at insulators, HSE06 was 0.73 eV off on average (36% of their size), mostly too low. That missed our marks, but beat predicting no change between like cases. HSE06's isotropic hyperfine couplings were a median of 22% from 9 measured ones. That missed our marks, but beat predicting no change between like cases. For SiO₂ on Si(110), the HSE06 barrier for holes from Si into amorphous SiO₂, as a mean over its interfaces, is 0.91 eV (20%) under the median of 4 laboratories' measurements. For SiO₂ on Si(110), the HSE06 barrier for electrons from the valence edge of Si into amorphous SiO₂, as a mean over its interfaces, is 0.33 eV (8%) under the median of 2 laboratories' measurements."], "members": [{"member": "a dangling bond on Si, backed by three O, at H127, 4.3 Å into the amorphous SiO₂ from interface 2, Si(110) under SiO₂", "note": "At mid-gap HSE06 has the charge +1 when bare, and −1 with the passivant. The stack was built round an H atom at this site, so a larger passivant may have less room than one that was there as the insulator grew.", "HSE06": -2.52, "HISS": -2.55, "r²SCAN": -2.9}, {"member": "a dangling bond on Si, backed by two O and one Si, at H123, 1.4 Å into the amorphous SiO₂ from interface 1, Si(110) under SiO₂", "note": "At mid-gap HSE06 has the charge +1 when bare, and −1 with the passivant. The stack was built round an H atom at this site, so a larger passivant may have less room than one that was there as the insulator grew. In HSE06 the passivant isn't only a cap, as it also bonds to other atoms: in charge −1, Si130. Such a charge's energies aren't those of one bond.", "HSE06": -4.66, "HISS": -4.92, "r²SCAN": -4.91}], "agreement": {"margin": 0.05, "all methods": {"on_each_member's_sign": {"agree": 2, "disagree": 0}, "on_each_pair's_order": {"agree": 1, "disagree": 0}}, "HISS against HSE06": {"on_each_member's_sign": {"agree": 2, "disagree": 0}, "on_each_pair's_order": {"agree": 1, "disagree": 0}, "mean_difference": -0.145, "mean_absolute_difference_as_percent_of_the_mean_size": 4.0, "mean_absolute_difference_in_changes_between_members_as_percent_of_their_mean_size": 10.7}, "r²SCAN against HSE06": {"on_each_member's_sign": {"agree": 2, "disagree": 0}, "on_each_pair's_order": {"agree": 1, "disagree": 0}, "mean_difference": -0.315, "mean_absolute_difference_as_percent_of_the_mean_size": 8.8, "mean_absolute_difference_in_changes_between_members_as_percent_of_their_mean_size": 6.1}}}]}